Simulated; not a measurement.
{"formula": "PdIrBr6", "space_group": "C2/m", "property": "plasma frequency and Fermi velocity", "method": {"name": "r²SCAN+rVV10", "program": "The DFT code and BoltzTraP2 26.3.1", "known_error": "In our tests on 28 metals, its plasma frequencies missed the measured ones by 13% in the median and were mostly too high, most of all in the magnets Fe and FeSn, at 1.7 and 2.6 times the measured."}, "notes": ["BoltzTraP2 interpolated the bands from 1045 irreducible k-points. The sums over the Fermi surface are at 300 K, without spin–orbit coupling. The plasma frequency is Drude's, unscreened. All electrons are taken to have one mean free path λ, which isn't calculated. Correlations that make electrons heavier are left out.", "These are the figures of the magnetic order that is given, and can change much with that order.", "The remaining notes are on the crystal's structure and ground state.", "Without a U, r²SCAN+rVV10 can turn an insulating oxide or halide with moments into a metal.", "The magnetic orders were compared without spin–orbit coupling, which is strong on Ir, and can change which is lowest.", "r²SCAN+rVV10 can give a metal moments that are too large, or that the real one lacks, and can choose the wrong order."], "caution": "The crystal's structure or ground state is in some doubt; see the notes after the results.", "values": {"plasma_frequency_eV": 1.02, "rms_fermi_velocity_1e5_m_per_s": 1.36, "resistivity_times_mean_free_path_1e-16_ohm_m2": 76.4, "lowest_plasma_frequency_eV": 0.37, "highest_plasma_frequency_eV": 1.64, "resistivity_times_mean_free_path_along_best_axis_1e-16_ohm_m2": 33.9, "resistivity_times_mean_free_path_along_worst_axis_1e-16_ohm_m2": 509}, "structure": {"cell": {"a": 6.616, "b": 10.69, "c": 6.659, "beta": 114.75}, "sites": [["Pd", "2a", 0, 0, 0], ["Ir", "2d", 0, 0.5, 0.5], ["Br", "4i", 0.2779, 0, 0.7161], ["Br", "8j", 0.2459, 0.1596, 0.2454]], "relaxed_in": "r²SCAN+rVV10", "starting_structure": "a calculated one from the Alexandria database"}, "ground_state": {"method": "r²SCAN+rVV10", "program": "dft", "energy_above_hull_meV_per_atom": 71, "magnetic_order": "antiferromagnetic"}, "notes_on_the_results": {"notes": ["The plasma frequency is 1.64 eV along a, 0.56 along b and 0.37 normal to the ab plane, with a root mean square of 1.02. On their own k-mesh, these sums have 0.57 states per eV and atom at the Fermi level.", "The resistivity times λ is 33.9 × 10⁻¹⁶ Ω m² along a, 129 along b and 509 normal to the ab plane, with a harmonic mean of 76.4.", "The remaining notes are on the crystal's structure and ground state.", "Spin–orbit coupling takes the ground state's density of states at the Fermi level from 0.58 to 0.41 per eV per atom. So large a change may come from a sharp peak, and is then unreliable."]}, "run_times": {"this_property": ["r²SCAN+rVV10 single point with band energies, 9 runs (16 atoms, 256 k-points, spin-polarised): from 60 s (bands at 55 k-points) to 2.6 min (bands at 320 k-points) on 16 vCPUs (Intel Xeon), summing to 15 min.", "BoltzTraP2, band interpolation and Boltzmann transport, 4 runs (16 atoms): from 3 s (12 bands, 55 irreducible k-points) to 9 s (14 bands, 1,045 irreducible k-points) on 4 vCPUs (AMD EPYC), summing to 21 s.", "Together these used 4.0 vCPU-hours."]}}